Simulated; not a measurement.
{"formula": "HfZr2IrCu2Al3", "space_group": "Amm2", "property": "Bader charges", "method": {"name": "r²SCAN, with Bader's analysis of the density", "program": "our DFT code", "known_error": "In our tests on over 100 crystals, our DFT code's and VASP's mean charges of an element differed by 0.01 e in the median, and by about 0.3 e at most, in perchlorates, where our DFT code's match a calculation with all the electrons."}, "notes": ["A Bader charge is not an oxidation state: in a salt it's usually smaller, and in an alloy it also counts how the atoms share the space.", "Our own script averages the atoms' charges, and gives any maximum of the density on a bond between two like atoms of a non-metal or metalloid to those atoms.", "Electrons between the atoms, as in an electride, count as an atom's unless the density has a maximum there.", "The values leave out spin–orbit coupling."], "values": {"mean_charges_e": {"Hf": 1.53, "Zr": 1.52, "Ir": -4.17, "Cu": -2.28, "Al": 1.38}, "mean_basin_volumes_Å3": {"Hf": 15.0, "Zr": 14.8, "Ir": 33.2, "Cu": 22.9, "Al": 9.0}}, "structure": {"cell": {"a": 4.072, "b": 11.272, "c": 6.559}, "sites": [["Hf", "2a", 0, 0, 0], ["Zr", "4d", 0, 0.2099, 0.3726], ["Ir", "2a", 0, 0, 0.5868], ["Cu", "4e", 0.5, 0.1647, 0.0811], ["Al", "2b", 0.5, 0, 0.3365], ["Al", "4e", 0.5, 0.1235, 0.7051]], "relaxed_in": "r²SCAN", "starting_structure": "a calculated one from the Open Quantum Materials Database"}, "ground_state": {"method": "r²SCAN", "program": "our DFT code", "energy_above_hull_meV_per_atom": 5, "magnetic_order": "none"}, "run_times": {"this_property": ["Our DFT code, r²SCAN single point with Bader charges (9 atoms, 576 k-points): 63 s on 4 vCPUs (AMD EPYC)."]}}